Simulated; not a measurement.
{"series": "Capture at the levels of Ba_Hf–Cu_i in monoclinic HfO₂", "what_changes": "the charge", "about": "These values are gathered from the members' own records, and the series may have further members that aren't given here. A pair of members is compared in the methods that have both. The methods disagree on it if two put it in opposite orders, each by more than any stated margin, and it's otherwise too close to tell if one is within that margin. Signs are counted likewise. A percentage is null where the mean size is within the margin. Agreement between methods doesn't show that they're right.", "quantities": [{"quantity": "the level above the valence band, in eV", "methods_and_checks": ["DFT, in supercells of 120 to 224 sites, with the screened hybrid HSE06, r²SCAN with 1/ε∞ of exact exchange (DD-r²SCAN), the middle-range hybrid HISS and plain r²SCAN. Each has its own band edges and its own curves, along the line between the two charges' minima. A small v is a vacancy. HSE06's levels passed their lab check, missing 55 measured ones, mostly in Si, Ge and GaN, by 0.13 eV on average (10% of the gap), while HISS's and r²SCAN's failed it. HSE06's differences within a host missed by 0.14 eV, nearly their own mean size, its only three in oxides were about 0.4 eV too shallow, and no gate oxide or silicon nitride was checked."], "members": [{"member": "(+3/+2)", "note": "Its own record has further notes. It's outside the gap in r²SCAN. The search for starts, in HSE06 or r²SCAN, met a state well under its own lowest Ba_Hf–Cu_i(+3), at this charge or another, in which the host had rearranged further or another defect had formed. That state wasn't taken as a start.", "HSE06": 0.5, "DD-r²SCAN": 0.96, "HISS": 0.96}, {"member": "(+2/+1)", "note": "Its own record has further notes.", "HSE06": 0.92, "DD-r²SCAN": 1.23, "HISS": 1.21, "r²SCAN": 0.6}, {"member": "(+1/0)", "note": "Its own record has further notes.", "DD-r²SCAN": 1.62, "HISS": 1.6, "r²SCAN": 0.51}, {"member": "(0/-1)", "note": "Its own record has further notes.", "HSE06": 2.85, "DD-r²SCAN": 3.46, "HISS": 3.42, "r²SCAN": 2.09}, {"member": "(-2/-3)", "note": "-2 is never the stable charge.", "HSE06": 4.96, "DD-r²SCAN": 5.49, "HISS": 5.71, "r²SCAN": 4.12}]}, {"quantity": "the mean of the two charges' relaxation energies, in eV", "methods_and_checks": ["DFT, in supercells of 120 to 224 sites, with the screened hybrid HSE06, r²SCAN with 1/ε∞ of exact exchange (DD-r²SCAN), the middle-range hybrid HISS and plain r²SCAN. Each has its own band edges and its own curves, along the line between the two charges' minima. A small v is a vacancy. These missed their lab check: 20 in HSE06, mostly in GaN, were too large by 0.17 eV on average (53% of their mean), as an offset and not a factor, though changes within a host were good to 28%."], "members": [{"member": "(+3/+2)", "note": "Its own record has further notes. HSE06's and r²SCAN's rest on an extended curve.", "HSE06": 1.33, "DD-r²SCAN": 1.39, "HISS": 1.49, "r²SCAN": 0.96}, {"member": "(+2/+1)", "note": "Its own record has further notes.", "DD-r²SCAN": 1.12, "HISS": 1.2}, {"member": "(+1/0)", "note": "Its own record has further notes.", "HSE06": 1.41, "DD-r²SCAN": 1.5, "HISS": 1.59, "r²SCAN": 1.09}, {"member": "(0/-1)", "note": "Its own record has further notes.", "HSE06": 1.63, "DD-r²SCAN": 1.68, "HISS": 1.75, "r²SCAN": 1.46}, {"member": "(-2/-3)", "note": "-2 is never the stable charge.", "HSE06": 0.99, "DD-r²SCAN": 1.02, "HISS": 1.06, "r²SCAN": 0.93}]}, {"quantity": "the classical barrier to capturing an electron, in eV, where the level is in the gap and the curves give one under 2.5", "methods_and_checks": ["DFT, in supercells of 120 to 224 sites, with the screened hybrid HSE06, r²SCAN with 1/ε∞ of exact exchange (DD-r²SCAN), the middle-range hybrid HISS and plain r²SCAN. Each has its own band edges and its own curves, along the line between the two charges' minima. A small v is a vacancy. These missed their lab check: half of 16 in HSE06 were 0.12 to 2.3 eV where the measured activation energy is under 0.09, so a high one doesn't show that the real capture is slow."], "members": [{"member": "(+3/+2)", "note": "Its own record has further notes. HSE06's, DD-r²SCAN's and HISS's rest on an extended curve."}, {"member": "(+2/+1)", "note": "Its own record has further notes. HSE06's is over 2.5."}, {"member": "(+1/0)", "note": "Its own record has further notes. HSE06's, DD-r²SCAN's, HISS's and r²SCAN's rest on an extended curve."}, {"member": "(0/-1)", "note": "Its own record has further notes."}, {"member": "(-2/-3)", "note": "-2 is never the stable charge.", "HSE06": 0.01, "DD-r²SCAN": 0.0, "HISS": 0.01, "r²SCAN": 0.06}]}, {"quantity": "the classical barrier to capturing a hole, in eV, where the level is in the gap and the curves give one under 2.5", "methods_and_checks": ["DFT, in supercells of 120 to 224 sites, with the screened hybrid HSE06, r²SCAN with 1/ε∞ of exact exchange (DD-r²SCAN), the middle-range hybrid HISS and plain r²SCAN. Each has its own band edges and its own curves, along the line between the two charges' minima. A small v is a vacancy. These missed their lab check: half of 16 in HSE06 were 0.12 to 2.3 eV where the measured activation energy is under 0.09, so a high one doesn't show that the real capture is slow."], "members": [{"member": "(+3/+2)", "note": "Its own record has further notes.", "DD-r²SCAN": 0.02, "HISS": 0.04}, {"member": "(+2/+1)", "note": "Its own record has further notes.", "HSE06": 0.0, "DD-r²SCAN": 0.01, "HISS": 0.0, "r²SCAN": 0.02}, {"member": "(+1/0)", "note": "Its own record has further notes. DD-r²SCAN's and HISS's rest on an extended curve.", "HSE06": 0.0, "DD-r²SCAN": 0.03, "HISS": 0.01, "r²SCAN": 0.04}, {"member": "(0/-1)", "note": "Its own record has further notes. HISS's rests on an extended curve."}, {"member": "(-2/-3)", "note": "-2 is never the stable charge. HSE06's is over 2.5."}]}]}